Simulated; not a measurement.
{"formula": "SnF4", "space_group": "Cmmm", "property": "orbital make-up of the electronic states", "method": {"name": "r²SCAN+rVV10, with Löwdin's projections of the states", "program": "our DFT code", "known_error": "In our tests on 61 crystals, our DFT code and VASP agreed within 0.05 eV on a centre and 1 point on a share nine times in ten, but another choice of orbitals often changes a share by 10 to 60% of itself, and typically moves a centre by 0.1 eV, or by 0.3 for an early metal's d and 0.7 for a metal's p."}, "notes": ["Our DFT code projects the states on free atoms' orbitals, made orthogonal by Löwdin's method, and our own script averages over energy, so counts and shares are approximate.", "A shell's centre is the mean energy of the middle 80% of its filled states, over all its element's atoms, and its marks are the means around their 10% and 90% points. Its count includes its share of the bonds, so a formally empty shell has one too.", "What a shell has below the lowest energy that is counted, as in the 2s bands of N, O and F, is left out, so its count can be short.", "Energies are from the valence-band top, and states are counted down to −12 eV, or −17 for Sn 5s. A shell may have gaps between its marks, so its centre is a mean and needn't be a level. Weight in a distant band can pull a mark far out, and the centre too.", "The shares of the highest filled and the lowest empty state are means over any states that are degenerate with them. Those within 0.3 eV can differ, since a flatter band nearby can outweigh that state.", "The rest of the states lies in shells that aren't named, such as most elements' outer s, or in no orbital, as between the atoms.", "These states are calculated without spin–orbit coupling, which would split Sn 5p.", "The remaining notes are on the crystal's structure and ground state.", "The gap of a halide in r²SCAN+rVV10 is typically 25 to 35% too narrow, by our tests."], "structure": {"cell": {"a": 5.525, "b": 6.893, "c": 3.312}, "sites": [["Sn", "2a", 0, 0, 0], ["F", "4h", 0.2223, 0, 0.5], ["F", "4i", 0, 0.2752, 0]], "relaxed_in": "r²SCAN+rVV10", "starting_structure": "a calculated one from the Open Quantum Materials Database"}, "values": {"filled_shells": {"Sn 5s": {"electrons_per_atom": 0.6, "centre_eV": -5.66, "lower_mark_eV": -6.4, "upper_mark_eV": -4.1}, "Sn 5p": {"electrons_per_atom": 0.7, "centre_eV": -3.39, "lower_mark_eV": -4.2, "upper_mark_eV": -1.7}, "F 2p": {"electrons_per_atom": 5.6, "centre_eV": -1.75, "lower_mark_eV": -4.2, "upper_mark_eV": -0.4}}, "shares_within_0.3_eV_of_the_valence_band_top_percent": {"F 2p": 99, "the rest": 1}, "shares_within_0.3_eV_of_the_conduction_band_bottom_percent": {"Sn 5s": 62, "F 2p": 25, "Sn 5p": 2, "the rest": 12}, "shares_of_the_highest_filled_state_percent": {"F 2p": 99, "the rest": 1}, "shares_of_the_lowest_empty_state_percent": {"Sn 5s": 65, "F 2p": 24, "the rest": 12}}, "ground_state": {"method": "r²SCAN+rVV10", "program": "our DFT code", "energy_above_hull_meV_per_atom": 70, "magnetic_order": "none"}, "notes_on_the_results": {"notes": ["The remaining notes are on the crystal's structure and ground state.", "The crystal lies 70 meV per atom above another structure of this formula, a measured one (COD 1528582) in space group I4/mmm."]}, "run_times": {"this_property": ["Our DFT code, r²SCAN+rVV10 single point with density of states (5 atoms, 288 k-points, 2,873-point k-mesh for the density of states): 6 s on 16 vCPUs (AMD EPYC)."]}}